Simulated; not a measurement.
{"formula": "Rb2EuI4", "space_group": "Pbam", "property": "relaxed structure and formation energy", "method": {"name": "r²SCAN+rVV10", "program": "our DFT code"}, "notes": ["A learned potential took the relaxation's first steps, and DFT finished it. No distortion of lower symmetry was looked for, except any that an order of spins or orbitals brings, so the crystal may be unstable against one.", "The values with spin–orbit coupling rest on a further run, with no atom moved and the spins started along c. All the others leave it out. In our tests on six compounds, our DFT code and VASP differed by 0.01 eV per atom on average in the coupling's effect on the formation energy.", "The hull is built from a list of measured and predicted phases of these elements, in the same method. Most of those were relaxed by a learned potential and then loosely by DFT, which in a few left the potential's cell as it was.", "A label such as I1 counts that element's sites, in the structure's order.", "The formation energy is relative to bcc Rb, distorted bcc Eu (antiferromagnetic in r²SCAN+rVV10) and solid I₂.", "Our list of phases has no other structure of this formula, so none was compared.", "r²SCAN can make the volume of a compound of divalent Eu 5% too small.", "With spin–orbit coupling a gap in r²SCAN+rVV10 is usually too narrow, so it needn't be nearer the real one than the gap without.", "r²SCAN+rVV10 can choose the wrong magnetic order, or give one to a crystal that really has none."], "caution": "Some of these results are doubtful; see the notes after them.", "values": {"formation_energy_eV_per_atom": -1.782, "energy_above_hull_meV_per_atom": 7, "cohesive_energy_eV_per_atom": 3.19, "band_gap_eV": 1.35, "gap_is_direct": true, "least_direct_gap_eV": 1.35, "density_g_per_cm3": 4.24, "volume_Å3_per_atom": 46.44, "magnetic_order": "ferromagnetic", "kind_of_order_is_decided_in_this_method": false, "net_moment_μB_per_formula_unit": 7.0, "formation_energy_with_spin_orbit_eV_per_atom": -1.764, "band_gap_with_spin_orbit_eV": 1.05, "dimensions_of_bonding": 3, "is_polar": false, "nearest_neighbours_Å": {"Eu–I": 3.2, "Rb–I": 3.59}, "neighbours": {"Rb": "7 I at 3.59 to 4.08 Å", "Eu": "6 I (2 at 3.20 and 4 at 3.30 Å) [EuI₆ octahedron, angles 83 to 97°]", "I1": "2 Eu at 3.30 Å (97° apart) and 3 Rb (1 at 3.75, 1 at 3.76 and 1 at 4.08 Å)", "I2": "1 Eu at 3.20 Å and 4 Rb at 3.59 Å"}, "lowest_mixture_of_other_formulas": [{"formula": "Rb4EuI6", "space_group": "R-3c", "share_of_atoms": 0.524, "formation_energy_eV_per_atom": -1.761, "structure_is_by_analogy": true}, {"formula": "RbEuI3", "space_group": "Cmcm", "share_of_atoms": 0.476, "formation_energy_eV_per_atom": -1.819, "structure_is_by_analogy": true}], "energy_above_that_mixture_meV_per_atom": 7}, "structure": {"cell": {"a": 9.085, "b": 14.446, "c": 4.954}, "sites": [["Rb", "4g", 0.0866, 0.3214, 0], ["Eu", "2b", 0, 0, 0.5], ["I", "4g", 0.2254, 0.053, 0], ["I", "4h", 0.1312, 0.7947, 0.5]], "relaxed_in": "r²SCAN+rVV10", "before_relaxation": {"source": "a guess, made by putting other elements into another crystal's structure, and relaxing or resizing it with learned potentials", "space_group": "Pbam", "cell": {"a": 9.266, "b": 15.087, "c": 4.998}, "sites": [["Rb", "4g", 0.0851, 0.3184, 0], ["Eu", "2b", 0, 0, 0.5], ["I", "4g", 0.2202, 0.0506, 0], ["I", "4h", 0.1273, 0.7996, 0.5]]}}, "notes_on_the_results": {"notes": ["Through its 6 I, Eu shares edges with 2 Eu. That count leaves out Rb.", "The relaxed crystal is itself among the listed phases, one built by analogy with a form of Rb₂CaI₄.", "The magnetic order is undecided, since the lowest states are too close to rank with confidence.", "The gap depends on the order: in r²SCAN+rVV10 and on the same k-points, another state, with opposed spins and no net moment, has a gap that is 0.08 eV wider.", "The band gap is direct, at Γ. Both edges of the gap belong to the majority spin. r²SCAN puts europium's filled 4f states too high, so the real gap may be much wider than r²SCAN's."], "on_the_method": {"known_error": "On compounds with a large volume per atom in our tests, it missed measured formation enthalpies by 0.06 eV per atom and volumes by 1.7% on average. Its competing phases and elements may have used any of our builds. Put on one zero, their energies agreed within 0.13 meV per atom in nine of ten, but about one magnetic run in fifty ended in another state."}}, "run_times": {"relaxation_and_ground_state": ["The learned potential PET-OMat, first guess at the structure, which DFT may not use (14 atoms): 9 s on 4 vCPUs (Intel Xeon).", "Our DFT code, r²SCAN+rVV10 single point, 6 runs (14 atoms, spin-polarised): from 34 s (12 k-points, light settings) to 47 s (24 k-points, light settings) on 4 vCPUs (Intel Xeon), summing to 3.8 min.", "Our DFT code, r²SCAN+rVV10 single point, 5 runs (spin-polarised, light settings): from 16 s (28 atoms, 8 k-points) to 24 s (28 atoms, 9 k-points) on 16 vCPUs, summing to 98 s.", "Our DFT code, r²SCAN+rVV10 relaxation, 5 runs (spin-polarised): from 13 s (14 atoms, 60 k-points, 2 steps) to 33 s (28 atoms, 32 k-points, 2 steps) on 16 vCPUs, summing to 1.7 min.", "Our DFT code, r²SCAN+rVV10 single point with band energies, 3 runs (14 atoms, spin-polarised): from 30 s (12 k-points, bands at 13 k-points) to 77 s (64 k-points, bands at 64 k-points) on 16 vCPUs (Intel Xeon), summing to 2.7 min.", "Our DFT code, r²SCAN+rVV10+SOC single point with band energies, 2 runs (14 atoms, 12 k-points): 43 s (with a search for the band edges over many further k-points) and 48 s (bands at 13 k-points) on 16 vCPUs (Intel Xeon).", "Together these used 2.3 vCPU-hours."]}}